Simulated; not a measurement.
{"formula": "Li2CdSnS4", "space_group": "Pmn2_1", "property": "point defect", "of": {"defect": "N on S's site", "site": ["S", "2a", 0, 0.6847, 0.63]}, "method": {"name": "HSE06 supercell at one k-point, with the atoms held where r²SCAN left them after a search in PBEsol, and corrected for its size", "program": "VASP 6.6.1, with our DFT code for the band gap and the permittivities, and pydefect 0.10.1 for the correction"}, "notes": ["Only the nearest neighbours are listed, so longer bonds may be left out.", "The remaining notes are on the crystal's structure and ground state.", "The gap in r²SCAN is typically 20 to 30% too narrow, by our tests."], "caution": "Some of these results are doubtful; see the notes after them.", "values": {"host_band_gap_eV": 3.07, "stable_charges": null, "transition_levels": [{"charges": "+3/+2", "above_valence_band_eV": 0.21, "below_conduction_band_eV": 2.86}, {"charges": "+2/0", "above_valence_band_eV": null, "below_conduction_band_eV": null}, {"charges": "0/-1", "above_valence_band_eV": 1.41, "below_conduction_band_eV": 1.66}]}, "structure": {"cell": {"a": 8, "b": 6.988, "c": 6.536}, "sites": [["Li", "4b", 0.2482, 0.1684, 0], ["Cd", "2a", 0, 0.3419, 0.5], ["Sn", "2a", 0, 0.6698, 0.9977], ["S", "2a", 0, 0.3424, 0.1089], ["S", "2a", 0, 0.6847, 0.63], ["S", "4b", 0.2408, 0.8375, 0.1257]], "relaxed_in": "r²SCAN", "starting_structure": "a measured one from the Crystallography Open Database"}, "ground_state": {"method": "r²SCAN", "program": "our DFT code", "energy_above_hull_meV_per_atom": 0, "magnetic_order": "none"}, "notes_on_the_results": {"notes": ["Charges from +3 to −1 were calculated, in a supercell of 48 atoms whose images lie 9.6 Å apart. There, at one mean-value k-point, away from Γ, VASP relaxed 22 defect structures with PBEsol, and then, with r²SCAN, the best at each charge that the defect held. A relaxation stops, often at its first step in the second functional, once it is predicted to gain under 4 meV more in the first or 8 meV in the second, and that gain is counted. One that runs out of steps may have up to 50 meV left. The size correction (after Kumagai and Oba) uses a static permittivity of 6.5 to 8.2 by axis. Of three sites it is on the one that is lowest at a charge of −1, by 0.00 and 0.07 eV in PBEsol. Its other charges were started only there, and on another site its levels may differ.", "VASP then ran HSE06 on five of the defect's structures and on the perfect cell, with the atoms held. Those are the states that were stable in r²SCAN or might become so, and the hybrid hasn't tested any other charge. The valence-band top is the perfect cell's highest level, moved by r²SCAN's step from its k-point to the true top, and the gap of 3.1 eV is HSE06's by our DFT code. These values leave out spin–orbit coupling, which narrows the ground state's gap by 0.02 eV.", "The study in r²SCAN has these doubts. The closed shell at a charge of +1 came out unstable beside a stable open one, from whose structure it wasn't started. So a lower form or spin of it may have been missed, and its energy and levels aren't settled. The hybrid ran only on its structures, so a level beside a charge of +1 isn't settled here either.", "As the Fermi level rises through the gap, the defect's charge seems to go from +3 to +2, then 0, then −1. (+3/+2) lies 0.21 eV above the valence-band top and 2.86 eV below the conduction-band bottom. (+2/0) isn't settled, and came out 0.56 eV above the valence-band top and 2.51 eV below the conduction-band bottom. It takes more than one electron at once (negative U), and there the charge +1 lies 0.61 eV higher. (0/−1) lies 1.41 eV above the valence-band top and 1.66 eV below the conduction-band bottom.", "Counting from the valence-band top, the study from r²SCAN's energies, in the same gap, has (+3/+2) at 0.17 eV; (+2/0) at 0.43 eV; (0/−1) at 1.40 eV. Not all of that study's levels are settled.", "At a charge of −1, it has 2 Li at 1.99 Å, 1 Sn at 1.99 Å and 1 Cd at 2.18 Å, where S had 1 Sn at 2.41 Å, 2 Li at 2.42 Å and 1 Cd at 2.54 Å. At a charge of 0, with one unpaired electron and 85% of the atoms' spin on one N, it has 1 Sn at 2.09 Å, 2 Li at 2.15 to 2.19 Å and 1 Cd at 2.25 Å, where S had 1 Sn at 2.41 Å, 2 Li at 2.42 Å and 1 Cd at 2.54 Å. At a charge of +2, with one unpaired electron and 90% of the atoms' spin on one N and one S, it has 1 S at 1.65 Å, 2 Li at 2.10 Å and 1 Sn at 2.18 Å, where S had 1 Sn at 2.41 Å, 2 Li at 2.42 Å and 1 Cd at 2.54 Å (of which 1 Cd is now 4.42 Å away), and lies 1.1 Å off the site, and one S atom has moved 1.5 Å towards the defect's site. At a charge of +3, it has 1 S at 1.61 Å, 2 Li at 2.05 to 2.14 Å and 1 Sn at 2.16 Å, where S had 1 Sn at 2.41 Å, 2 Li at 2.42 Å and 1 Cd at 2.54 Å (of which 1 Cd is now 4.18 Å away), and lies 0.7 Å off the site, and one S atom has moved 2.3 Å towards the defect's site, and two S have formed a bond of 2.34 Å.", "That near the valence-band top, and at so high a charge, (+3/+2) may not lie in the gap at all, given the error of the correction for the cell's size.", "HSE06 often makes so wide a gap too narrow, by a few tenths of an eV or, in the widest, by over 2 eV, so levels may lie further from one edge or both than is given, and one just inside the true gap may be missed."], "on_the_method": {"known_error": "Only two deep acceptors' levels were checked, which were 0.06 and 0.13 eV deeper than measured."}}, "run_times": {"this_property": ["Our DFT code, r²SCAN single point (16 atoms, 36 k-points): 12 s on 4 vCPUs (Intel Xeon 6975P-C).", "Our DFT code, HSE06 single point (16 atoms, 36 k-points): 82 s on 16 vCPUs (AMD EPYC).", "Our DFT code, r²SCAN single point with band energies (16 atoms, 54 k-points, bands at 4 k-points): 20 s on 4 vCPUs (AMD EPYC).", "Our DFT code, r²SCAN DFPT Γ-point phonons, permittivity and Born charges with their ground state (16 atoms, 48 k-points, further k-points of its own for the field's response): 93 s on 16 vCPUs (Intel Xeon).", "pydefect, finite-size charge corrections, 27 runs: 2 to 3 s each on 4 vCPUs, summing to 62 s.", "Its runs, timed or not, include those on the perfect crystal, and the semilocal search for the defect's structures."]}}